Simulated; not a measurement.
{"formula": "TaNbAu", "space_group": "P2_1/m", "property": "electric field gradients and quadrupole couplings", "method": {"name": "r²SCAN", "program": "dft", "known_error": "These runs use's own PAW data, which differ from the ground state's."}, "notes": ["The gradients are for atoms at rest. Vzz is the tensor's principal value of largest size. A coupling is the size of eQVzz/h, for the isotope's tabulated quadrupole moment Q (Stone, IAEA, INDC(NDS)-0833, 2021).", "Spin–orbit coupling is left out, which can move the gradients at and beside Ta and Au. In our tests it moved some heavy elements' by next to nothing, and Bi's in Bi₂Se₃ by over half."], "caution": "Some of these results are doubtful; see the notes after them.", "values": {"sites": {"Ta": {"Vzz_1e21_V_per_m2": 13.8, "asymmetry": 0.29, "isotope": "181Ta", "quadrupole_coupling_size_MHz": 1057, "highest_NQR_line_MHz": 225}, "Nb": {"Vzz_1e21_V_per_m2": -3.97, "asymmetry": 0.1, "isotope": "93Nb", "quadrupole_coupling_size_MHz": 30.7, "highest_NQR_line_MHz": 5.12}, "Au": {"Vzz_1e21_V_per_m2": 6.76, "asymmetry": 0.22, "Vzz_axis": "at 17° to its shortest bond (to Au)", "isotope": "197Au", "quadrupole_coupling_size_MHz": 89.3, "highest_NQR_line_MHz": 45.0}}}, "structure": {"cell": {"a": 2.803, "b": 4.763, "c": 7.949, "beta": 94.43}, "sites": [["Ta", "2e", 0.1901, 0.25, 0.0682], ["Nb", "2e", 0.5069, 0.25, 0.735], ["Au", "2e", 0.9312, 0.25, 0.4015]], "relaxed_in": "r²SCAN", "starting_structure": "a calculated one from the Alexandria database"}, "ground_state": {"method": "r²SCAN", "program": "dft", "energy_above_hull_meV_per_atom": 29, "magnetic_order": "none"}, "notes_on_the_results": {"notes": ["By Löwdin's projections in the DFT code, Au's d orbitals hold 9.54 electrons, and dxy + dx²−y² − (dxz + dyz)/2 − dz² is −0.04, with z along the axis of Vzz. These counts move charge from anions to cations, so they compare only between sites with like neighbours, and to about 0.03 electron. A positive imbalance makes Vzz more positive, but uneven p orbitals, which aren't counted, often outweigh it.", "The gradient at Au is less sure than the known error says. Those of linear gold(I) were 11 to 38% too small, and those of square-planar gold(III) up to 1.9 mm/s off, most of all where the measured one is near zero.", "At Ta and Nb, a coarser mesh of k-points may change the gradient by up to a quarter, or by 0.04 × 10²¹ V/m² where it is small."]}, "run_times": {"this_property": ["r²SCAN single point with electric field gradients (6 atoms, 3,840 k-points): 98 s on 16 vCPUs (Intel Xeon).", "r²SCAN single point with electric field gradients on a coarser k-mesh as a check (6 atoms, 1,728 k-points): 2.8 min on 4 vCPUs (Intel Xeon).", "r²SCAN single point (6 atoms, 840 k-points): 41 s on 4 vCPUs (AMD EPYC).", "Together these used 40 vCPU-minutes."]}}